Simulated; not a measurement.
{"formula": "Ir2GeSi", "space_group": "P2_1/m", "property": "optical response and colour of a metal", "method": {"name": "r²SCAN", "program": "dft", "known_error": "In our tests on 21 metals, its reflectance near 633 nm missed the measured one by 4 percentage points in the median, but by 19 to 28 in copper, TiN and AuAl₂, and in an earlier test by 38 in VN."}, "notes": ["The spectrum is that of independent particles, without local fields or spin–orbit coupling. The free electrons' damping isn't calculated, but taken as 0.1 eV. The transitions between bands are smeared by 0.1 eV, and their lifetimes, which would smooth peaks and dips, are left out.", "A reflectance is a flat surface's at normal incidence, and the colour is that of its mirror reflection in daylight. They and ε are means over polarisations. The film is free-standing and has that mean ε, and the sunlight is AM1.5G. The sphere is far smaller than the wavelength, and a value for a range is a mean over photon energy. The dip is the lowest clear local minimum from 390 to 750 nm, and its place is only rough.", "The lowest plasmon is taken as the first energy at which ε₁ rises through zero with an ε₂ under 2, or under 5 if that zero is sharp. The strongest peak of energy loss can lie far higher. Over 8 eV ε₁ often grazes zero, so the plasmon can be many eV wide, and another zero could have counted. Its energy hasn't been tested against measurement."], "structure": {"cell": {"a": 5.537, "b": 3.444, "c": 6.258, "beta": 89.93}, "sites": [["Ir", "2e", -0.0017, 0.25, 0.2184], ["Ir", "2e", 0.5032, 0.25, 0.3053], ["Ge", "2e", 0.6892, 0.25, 0.9265], ["Si", "2e", 0.1831, 0.25, 0.5706]], "relaxed_in": "r²SCAN", "starting_structure": "a calculated one from the Open Quantum Materials Database"}, "values": {"unscreened_plasma_energy_of_free_electrons_eV": 4.5, "least_unscreened_plasma_energy_over_polarisations_eV": 2.66, "polarisation_of_plasmon_and_onset": "in the direction in which the crystal conducts best", "lowest_plasmon_eV": 21.71, "interband_onset_eV": null, "reflectance_percent": {"450 nm": 42, "550 nm": 40, "633 nm": 36, "650 nm": 35}, "permittivity_at_633_nm": {"ε1": 9.8, "ε2": 9.6}, "dip_in_reflectance": {"wavelength_nm": 680, "reflectance_percent": 35}, "interband_ε2": {"0.5 eV": 25, "0.75 eV": 13, "1 eV": 11, "1.25 eV": 9.2, "1.5 eV": 9.3, "2 eV": 9.5, "3 eV": 15, "5 eV": 13}, "colour_CIELAB": {"L*": 69, "a*": -2, "b*": -4, "C*": 4}, "sunlight_absorbed_by_an_opaque_piece_percent": 53, "daylight_through_a_10_nm_film_percent": 35, "width_of_hyperbolic_range_eV": 0.36, "absorption_of_a_small_sphere_in_water_um2_per_um3": {"400 to 700 nm": 9.4, "700 to 1350 nm": 8.0}, "mean_interband_ε2_from_800_to_2500_nm": 12}, "ground_state": {"method": "r²SCAN", "program": "dft", "energy_above_hull_meV_per_atom": 18, "magnetic_order": "none"}, "notes_on_the_results": {"notes": ["The free electrons' plasma energy is 4.50 eV (6.2 along b, 3.9 at 13° from c and 2.7 at 13° from a). The plasmon is given for light polarised in the direction in which the crystal conducts best. That polarisation's ε₁ first rises through zero at 1.68 eV, but with an ε₂ of 6.5 that is too damped to count as a plasmon. The lowest zero that is sharp, or has little loss, is the plasmon at 21.71 eV.", "Up to 8 eV, the mean ε₂ of the transitions between bands has a local peak of 16 at 3.1 eV. For light polarised in the direction in which the crystal conducts best, the ε₂ of the transitions between bands is already over 1 at 0.3 eV, the lowest energy that is looked at, so no onset is given. A clear window, in which it stays under 1 just above the plasmon, is looked for only where the plasmon lies under 5 eV.", "At 633 nm, by axis, ε is 6.4 + 7.7i along b, 10 + 9.6i at 39° from c and 13 + 11i at 39° from a. Depending on the polarisation, the reflectance runs from 31 to 42%, a contrast of 11 points.", "Between 0.5 and 5 eV, a small sphere of it in water absorbs with its most prominent peak at 1.58 eV, where its cross-section for each volume is 12 μm² per μm³ and ε is −2.5 + 6.7i for the polarisation that absorbs most. By 5 eV that cross-section has risen further, to 31. The sphere's plasmon needs ε₁ near −3.5 and a small ε₂.", "From 1.05 eV to 1.41 eV the crystal is hyperbolic: ε₁ is negative for one polarisation and positive for another, and in both larger in size than ε₂. The loss matters least at 1.20 eV, where ε is −16 + 9.5i along b and 12 + 7.4i at 21° from a. Its lower end is set by the positive ε₁, and just beyond it ε is 7.4 + 7.6i at 25° from a. Its upper end is set by the negative ε₁, and just beyond it ε is −7.2 + 7.5i along b.", "The remaining notes are on the crystal's structure and ground state.", "The crystal lies 18 meV per atom above another structure of this formula, one from Alexandria in space group P2_1/c."]}, "run_times": {"this_property": ["r²SCAN single point with independent-particle optics (8 atoms, 504 k-points, 252-point k-mesh for the optics, 111 bands, k·p interpolation between the k-points): 81 s on 4 vCPUs (AMD EPYC)."]}}